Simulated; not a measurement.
{"material": "amorphous SiO₂/largely crystalline HfO₂ with an oxide layer of 75% Sr and 25% Tc", "family": "dipole layers between amorphous silica and largely crystalline hafnia", "design": {"dopant": "Tc", "codopant": "Sr", "share": 75}, "added_cations_1e14_per_cm2": {"Sr": 5.44, "Tc": 1.81}, "method": "Learned potentials made this structure. NEP89 quenched the two films, and PET-MAD relaxed them, and then, with every mass set to 25 u, melted the middle of the stack at 5000 K, held it at 3200 K for 4.5 ps, cooled it to 1400 K in 9 ps and then to 100 K, and relaxed it. r²SCAN at 500 eV (PAW, Γ point, dipole correction) then relaxed it for up to 12 steps, towards 0.12 eV/Å. Atoms tagged 0 stayed where the potentials put them, and those tagged 2 moved as one body. The undoped stacks' and crystalline oxides' values were calculated beforehand in the DFT code, with the same PAW files. A threshold shift is the vacuum step of a blank, which is the same stack with a layer of HfO₂, less this stack's. In trials with Tc alone, no chain of bonds joined the silica to the hafnia in 8 of 11 cells. The shift of such a cell is that of two separate faces with the oxide between them, and not of a bonded gate stack.", "check_against_measurements": "This method missed its check: for six elements, differences between mean shifts were 0.32 V off, where 0.25 was allowed and predicting no change gives 0.44. That supports a large change's direction, and not its size. The other quantities are unchecked. Measured with Sr alone, in other stacks: the most negative of five caps of unknown dose (Kirsch et al., Applied Physics Letters, 2008), whose shifts were 0.25 to 0.6 V in size (Sivasubramani et al., VLSI Symposium 2007). No measured shift was compared for Tc.", "limits": "There is no silicon channel, gate metal or fixed charge, and the layer was put at the interface by hand. The potentials have no explicit long-range electrostatics. PET-MAD's energies favour large dipoles more than r²SCAN's do, so it probably exaggerates differences between layers. The slab's free faces can set its gap. The melt's height is fixed by an assumed volume for each oxide, which the added thickness mostly repeats.", "note": "This is one small glass. Its step scatters from glass to glass by 0.6 to 1.2 V, depending on the layer, so only the mean of many is a prediction. A state's shares are as the DFT code divides it among the atoms, and another division would give other shares.", "zero_of_the_shifts": "The blank only adds HfO₂ to HfO₂, which should shift nothing, yet its vacuum step lies 0.26 ± 0.05 V from that of the stack with no layer, for an unknown cause. So the zero of these shifts is unsure by about that much, and those from the blank were mostly more negative than the measured ones.", "threshold_shift_of_all_cells_V": {"mean": -0.883, "standard_error": 0.09, "cells": 110, "mean_from_the_stack_with_no_layer": -0.602}, "r2SCAN": {"vacuum_step_hafnia_less_silica_eV": -1.601, "slab_gap_eV": 0.854, "highest_filled_state_shares": {"O": 0.94, "Si": 0.05, "Hf": 0.0, "Tc": 0.0, "Sr": 0.01}, "lowest_empty_state_shares": {"O": 0.47, "Si": 0.01, "Hf": 0.02, "Tc": 0.5, "Sr": 0.01}, "threshold_shift_V": 0.834, "largest_force_left_eV_per_angstrom": 0.055, "dopants": {"Sr": {"effective_coordination_number": 5.44, "oxygen_bond_angstrom": 2.534, "share_of_its_oxygens_on_Si": 0.46, "share_of_its_oxygens_on_Hf": 0.38}, "Tc": {"effective_coordination_number": 4.63, "oxygen_bond_angstrom": 1.787, "share_of_its_oxygens_on_Si": 0.2, "share_of_its_oxygens_on_Hf": 0.3}}, "Si_O_Si_bridges": 43, "oxygens_on_one_Si": 10, "O_O_bonds": 0}, "structure_from_the_learned_potentials": {"cell_angstrom": [10.5, 10.5, 30.0], "elements": "O Si Si O O Si Si O O Si O O O O O O Si Si O O O O O Si O O O O O Si O O Si Si Si O O O O O Si O Si O O Si O Si O O O O O O Si Si Si O Si O Si O O O O O Si Si Si O O O O O Hf O O O O O Hf O Hf O Hf O O O O Hf O O O O O Hf O Hf Hf O Hf O O Hf Hf O O O O Hf O O Hf O O Hf Hf O Hf Hf O Hf Hf O O O Hf O O O O Hf O Hf O O Hf Hf O O O O O O Tc Sr O O O Sr O O O O O O O Sr O O Sr O Tc Sr Sr", "tags": "100010010110110111110011000011111010011100101100100110011100101100100111222212212121221211222221122221211212112212211212111111212112211222111111111111111111111111111", "positions_angstrom": [[2.047, 6.34, 10.44], [0.858, 0.258, 6.57], [0.683, 7.931, 6.223], [0.767, 7.976, 7.853], [0.921, 3.651, 10.786], [5.648, 7.048, 6.477], [1.409, 3.101, 6.636], [2.339, 7.925, 13.731], [6.904, 7.275, 5.425], [1.988, 3.124, 15.071], [8.927, 0.078, 11.818], [8.52, 2.298, 8.098], [7.114, 1.48, 10.272], [4.278, 10.363, 10.616], [2.857, 6.079, 7.942], [1.604, 1.631, 14.568], [1.457, 9.164, 13.267], [7.474, 0.904, 11.778], [8.467, 7.937, 11.194], [2.052, 9.229, 10.074], [10.346, 3.455, 6.377], [1.143, 9.414, 5.689], [0.511, 3.806, 15.54], [9.538, 9.148, 11.28], [4.306, 6.373, 5.821], [8.108, 4.556, 6.876], [7.948, 8.412, 7.51], [8.141, 2.042, 5.625], [6.399, 10.233, 12.037], [7.814, 2.707, 9.501], [9.565, 5.553, 11.399], [2.285, 10.295, 12.414], [5.303, 6.413, 11.424], [8.178, 8.204, 5.889], [5.557, 9.447, 10.912], [1.36, 10.481, 8.093], [1.685, 6.778, 5.695], [2.306, 1.5, 10.358], [6.393, 9.311, 9.522], [0.774, 9.842, 14.604], [8.206, 0.493, 6.178], [6.148, 6.028, 7.625], [9.991, 3.985, 11.433], [6.993, 0.261, 7.273], [10.127, 3.648, 13.034], [2.699, 0.0, 10.856], [1.627, 2.932, 8.223], [8.802, 3.104, 6.702], [10.014, 9.377, 9.752], [5.395, 8.51, 7.206], [6.852, 3.969, 9.128], [10.34, 6.004, 14.372], [4.671, 6.15, 9.961], [9.749, 0.4, 6.693], [2.838, 5.842, 6.348], [2.047, 2.994, 9.783], [8.304, 6.384, 10.774], [6.886, 5.901, 11.409], [6.639, 9.308, 7.942], [1.596, 1.596, 6.002], [9.863, 4.504, 14.507], [2.412, 4.269, 6.063], [5.244, 8.04, 11.62], [8.913, 3.16, 10.6], [9.667, 7.594, 5.699], [8.064, 9.692, 5.184], [3.146, 5.703, 9.527], [0.899, 9.18, 8.944], [7.376, 5.182, 8.194], [8.317, 6.09, 9.169], [8.383, 6.744, 16.848], [3.263, 4.048, 9.788], [4.569, 6.611, 23.005], [4.239, 8.36, 24.816], [3.09, 10.111, 24.39], [7.048, 4.861, 24.77], [9.599, 3.39, 18.286], [9.492, 8.364, 24.813], [7.09, 10.114, 22.81], [8.535, 8.879, 14.985], [0.426, 1.361, 23.283], [8.41, 7.932, 20.874], [5.683, 4.86, 23.291], [1.336, 9.022, 16.944], [3.093, 3.11, 24.387], [1.795, 4.866, 24.766], [7.51, 1.978, 12.934], [7.096, 6.605, 22.808], [4.926, 0.859, 18.481], [8.481, 10.098, 20.757], [4.566, 3.111, 22.997], [4.565, 10.114, 23.005], [9.817, 6.614, 23.0], [1.794, 1.361, 24.756], [9.491, 4.866, 24.816], [1.294, 9.176, 19.094], [0.668, 2.449, 20.059], [8.346, 6.611, 24.393], [5.681, 1.363, 23.295], [9.489, 1.357, 24.811], [8.344, 3.112, 24.398], [0.1, 7.358, 18.711], [1.841, 3.115, 22.804], [9.141, 3.261, 20.262], [3.767, 5.67, 18.426], [7.096, 3.112, 22.812], [3.078, 9.498, 20.212], [9.817, 3.115, 23.008], [8.898, 1.494, 21.149], [4.459, 2.219, 17.154], [9.811, 10.111, 22.995], [7.05, 8.361, 24.762], [0.903, 2.592, 18.053], [1.841, 10.108, 22.803], [1.845, 6.611, 22.803], [5.493, 3.097, 20.314], [6.724, 6.603, 20.502], [4.235, 1.366, 24.816], [5.018, 10.243, 20.087], [3.093, 6.61, 24.391], [5.849, 4.887, 21.204], [2.121, 3.798, 20.644], [3.061, 7.483, 21.019], [6.144, 8.394, 16.298], [0.082, 1.191, 16.53], [4.856, 3.777, 18.394], [0.432, 4.865, 23.289], [6.902, 9.818, 19.671], [1.798, 8.363, 24.76], [7.288, 2.963, 19.501], [5.646, 1.262, 21.22], [8.344, 10.11, 24.392], [7.047, 1.365, 24.771], [9.959, 6.726, 20.402], [0.967, 8.072, 21.107], [4.237, 4.857, 24.81], [0.43, 8.365, 23.285], [5.679, 8.362, 23.291], [2.729, 7.339, 19.06], [1.962, 4.316, 18.648], [3.281, 5.492, 20.666], [0.253, 4.88, 21.146], [8.423, 4.05, 15.024], [8.375, 5.411, 20.069], [7.55, 7.666, 15.654], [6.193, 3.853, 13.802], [5.677, 6.352, 18.853], [2.58, 2.841, 16.609], [2.87, 4.047, 14.164], [1.906, 5.753, 12.661], [3.282, 0.313, 16.046], [5.814, 2.79, 15.959], [5.204, 8.137, 21.125], [3.544, 2.564, 20.363], [10.092, 9.962, 19.653], [4.62, 5.753, 12.707], [3.393, 6.139, 16.605], [0.904, 6.6, 16.519], [1.775, 0.625, 18.145], [6.879, 6.576, 14.486], [7.44, 4.227, 17.38], [0.196, 8.725, 12.316], [1.578, 0.186, 16.179], [9.572, 1.313, 14.214], [4.363, 7.26, 14.725]]}, "structure_after_r2SCAN": {"cell_angstrom": [10.5, 10.5, 30.0], "elements": "O Si Si O O Si Si O O Si O O O O O O Si Si O O O O O Si O O O O O Si O O Si Si Si O O O O O Si O Si O O Si O Si O O O O O O Si Si Si O Si O Si O O O O O Si Si Si O O O O O Hf O O O O O Hf O Hf O Hf O O O O Hf O O O O O Hf O Hf Hf O Hf O O Hf Hf O O O O Hf O O Hf O O Hf Hf O Hf Hf O Hf Hf O O O Hf O O O O Hf O Hf O O Hf Hf O O O O O O Tc Sr O O O Sr O O O O O O O Sr O O Sr O Tc Sr Sr", "tags": "100010010110110111110011000011111010011100101100100110011100101100100111222212212121221211222221122221211212112212211212111111212112211222111111111111111111111111111", "positions_angstrom": [[2.056, 6.408, 10.379], [0.858, 0.258, 6.57], [0.683, 7.931, 6.223], [0.767, 7.976, 7.853], [0.908, 3.676, 10.743], [5.648, 7.048, 6.477], [1.409, 3.101, 6.636], [2.232, 8.061, 13.85], [6.904, 7.275, 5.425], [1.911, 3.336, 14.842], [8.9, 0.121, 11.777], [8.52, 2.298, 8.098], [7.086, 1.488, 10.245], [4.294, 10.389, 10.529], [2.857, 6.079, 7.942], [1.57, 1.803, 14.378], [1.434, 9.319, 13.274], [7.445, 0.928, 11.751], [8.484, 7.968, 11.201], [2.045, 9.251, 10.085], [10.346, 3.455, 6.377], [1.143, 9.414, 5.689], [0.474, 3.993, 15.418], [9.532, 9.199, 11.264], [4.306, 6.373, 5.821], [8.108, 4.556, 6.876], [7.948, 8.412, 7.51], [8.141, 2.042, 5.625], [6.372, 10.256, 12.033], [7.81, 2.709, 9.49], [9.582, 5.591, 11.329], [2.388, 10.321, 12.402], [5.313, 6.457, 11.384], [8.178, 8.204, 5.889], [5.56, 9.48, 10.879], [1.36, 10.481, 8.093], [1.685, 6.778, 5.695], [2.322, 1.533, 10.366], [6.434, 9.294, 9.529], [0.747, 10.103, 14.533], [8.206, 0.493, 6.178], [6.148, 6.028, 7.625], [9.986, 4.018, 11.385], [6.993, 0.261, 7.273], [10.083, 3.733, 12.993], [2.723, 0.028, 10.822], [1.627, 2.932, 8.223], [8.802, 3.104, 6.702], [10.012, 9.4, 9.738], [5.395, 8.51, 7.206], [6.852, 3.969, 9.128], [10.28, 6.173, 14.228], [4.684, 6.169, 9.933], [9.749, 0.4, 6.693], [2.838, 5.842, 6.348], [2.053, 3.018, 9.773], [8.315, 6.43, 10.738], [6.895, 5.947, 11.373], [6.639, 9.308, 7.942], [1.596, 1.596, 6.002], [9.804, 4.676, 14.396], [2.412, 4.269, 6.063], [5.215, 8.084, 11.603], [8.896, 3.168, 10.599], [9.667, 7.594, 5.699], [8.064, 9.692, 5.184], [3.157, 5.721, 9.51], [0.899, 9.18, 8.944], [7.376, 5.182, 8.194], [8.312, 6.119, 9.142], [8.478, 7.152, 16.571], [3.267, 4.073, 9.787], [4.678, 7.088, 22.678], [4.348, 8.838, 24.489], [3.199, 10.588, 24.063], [7.157, 5.338, 24.442], [9.599, 3.842, 18.034], [9.601, 8.841, 24.486], [7.2, 10.592, 22.483], [8.595, 9.31, 14.692], [0.536, 1.839, 22.956], [8.533, 8.386, 20.553], [5.792, 5.338, 22.964], [1.552, 9.413, 16.699], [3.202, 3.588, 24.06], [1.905, 5.344, 24.439], [7.467, 2.015, 12.892], [7.205, 7.082, 22.481], [4.988, 1.136, 18.177], [8.591, 10.54, 20.462], [4.676, 3.588, 22.67], [4.674, 10.591, 22.678], [9.927, 7.092, 22.673], [1.903, 1.839, 24.429], [9.6, 5.344, 24.489], [1.4, 9.572, 18.851], [0.706, 2.888, 19.78], [8.456, 7.089, 24.066], [5.79, 1.841, 22.968], [9.598, 1.834, 24.484], [8.454, 3.59, 24.071], [0.213, 7.786, 18.389], [1.95, 3.592, 22.476], [9.182, 3.718, 20.032], [3.882, 6.078, 18.114], [7.206, 3.589, 22.485], [3.179, 9.882, 19.949], [9.926, 3.593, 22.681], [8.975, 1.939, 20.87], [4.469, 2.55, 16.963], [9.92, 10.589, 22.668], [7.159, 8.838, 24.435], [0.874, 3.051, 17.789], [1.95, 10.586, 22.476], [1.954, 7.088, 22.476], [5.536, 3.583, 20.074], [6.838, 7.077, 20.174], [4.345, 1.843, 24.489], [5.121, 10.656, 19.848], [3.202, 7.088, 24.064], [5.94, 5.393, 20.896], [2.195, 4.214, 20.321], [3.184, 7.886, 20.719], [6.231, 8.76, 16.023], [0.138, 1.504, 16.409], [4.917, 4.173, 18.133], [0.541, 5.343, 22.962], [7.009, 10.264, 19.395], [1.907, 8.841, 24.433], [7.325, 3.429, 19.28], [5.733, 1.736, 20.907], [8.454, 10.588, 24.065], [7.156, 1.843, 24.444], [10.061, 7.161, 20.08], [1.075, 8.505, 20.772], [4.347, 5.334, 24.484], [0.54, 8.842, 22.958], [5.788, 8.84, 22.964], [2.854, 7.741, 18.75], [2.021, 4.715, 18.311], [3.373, 5.881, 20.352], [0.352, 5.338, 20.83], [8.357, 4.265, 14.905], [8.464, 5.871, 19.766], [7.646, 8.058, 15.369], [6.208, 3.986, 13.592], [5.802, 6.762, 18.513], [2.557, 3.07, 16.338], [2.721, 4.188, 13.835], [1.774, 5.998, 12.581], [3.414, 0.7, 15.822], [5.798, 3.063, 15.749], [5.317, 8.577, 20.798], [3.596, 2.952, 20.035], [10.2, 10.409, 19.339], [4.641, 5.835, 12.684], [3.524, 6.444, 16.276], [1.046, 7.025, 16.176], [1.916, 1.026, 17.907], [7.014, 6.953, 14.203], [7.403, 4.679, 17.18], [0.213, 8.828, 12.299], [1.694, 0.591, 16.028], [9.437, 1.38, 14.219], [4.49, 7.615, 14.428]]}, "run_times": ["melt and quench of 2 cells with the learned potential PET-MAD, 64 runs (165 atoms): 2,570 to 5,866 s each on 4 vCPUs (AMD EPYC, Intel Xeon).", "r²SCAN relaxation, 127 runs (165 atoms): 171 to 1,228 s each on 16 vCPUs (AMD EPYC, Intel Xeon).", "HSE06 single point, 4 runs (165 atoms): 699 to 2,235 s each on 16 vCPUs (AMD EPYC, Intel Xeon)."]}